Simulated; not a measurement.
{"formula": "MnSiO3", "space_group": "Pbcn", "property": "band gap", "method": {"name": "HSE06, without phonons or spin–orbit coupling", "program": "dft", "known_error": "We have no test on such salts of divalent manganese, and in our tests on ten ionic halides without moments, to which it gave 4 to 6 eV, HSE06 was 1.1 to 2.6 eV narrower than the measured band gap."}, "notes": ["HSE06's band edges were sought on its k-mesh, at points where the ground state's bands lie at or near their edges, and where its own levels pointed to a narrower gap. So a place that symmetry doesn't fix is usually taken from those bands, and is only rough.", "Excitations within a partly filled d shell can absorb light far below this gap.", "Coordinates of k are in the reciprocal axes of the conventional cell.", "The remaining notes are on the crystal's structure and ground state.", "r²SCAN+U can choose the wrong magnetic order, or give one to a crystal that really has none."], "caution": "The crystal's structure or ground state is in some doubt; see the notes after the results.", "structure": {"cell": {"a": 9.442, "b": 9.155, "c": 5.395}, "sites": [["Mn", "4c", 0, 0.1007, 0.25], ["Mn", "4c", 0, 0.7361, 0.25], ["Si", "8d", 0.2057, 0.4127, 0.0856], ["O", "8d", 0.123, 0.0914, 0.587], ["O", "8d", 0.1271, 0.258, 0.0656], ["O", "8d", 0.1504, 0.4969, 0.8308]], "relaxed_in": "r²SCAN+U (U = 1.7 eV on Mn)", "starting_structure": "a calculated one from the Alexandria database"}, "values": {"band_gap_eV": 4.18, "gap_type": "indirect", "valence_top_at": "near k = (0.5, 0.5, 0.24)", "conduction_bottom_at": "Γ", "least_direct_gap_eV": 4.23, "least_direct_gap_at": "Γ", "sizes_of_the_largest_moments_within_atomic_spheres_μB": {"Mn": 4.24}}, "ground_state": {"method": "r²SCAN+U", "program": "dft", "energy_above_hull_meV_per_atom": 6, "band_gap_eV": 3.17, "magnetic_order": "antiferromagnetic"}, "notes_on_the_results": {"notes": ["The remaining notes are on the crystal's structure and ground state.", "The crystal lies 6 meV per atom above another structure of this formula, a measured one (COD 1544673) in space group P-1."]}, "run_times": {"this_property": ["HSE06 single point with band energies (40 atoms, 12 k-points, bands at 5 k-points, spin-polarised): 2.2 min on 16 vCPUs (AMD EPYC)."]}}